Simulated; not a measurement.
{"formula": "TaMn2", "space_group": "P6_3/mmc", "property": "relaxed structure and ground state", "method": {"name": "r²SCAN", "program": "dft", "spin_orbit_shift_from": {"band gap": "r²SCAN+SOC", "formation energy": "r²SCAN+SOC"}, "in_general": "The crystal is relaxed with density functional theory in a plane-wave PAW code, using r²SCAN, a meta-GGA functional, with spin. DFT starts from a learned potential's guess (PET-MAD or PET-OMat) where that lies near the starting structure, and from the starting structure too where the guess goes far. A few collinear magnetic orders are tried wherever a moment survives, and the relaxation keeps the starting symmetry unless such an order lowers it. All this is at 0 K, for perfectly ordered crystals, without zero-point energy, spin–orbit coupling, a Hubbard U or long-range dispersion forces.", "caveats": ["In our tests r²SCAN made most magnetic metals' net moments too large, a few by over half. A weak moment can be several times too large, and even a large one may not be real."]}, "notes": ["In our tests r²SCAN made most magnetic metals' net moments too large, a few by over half. A weak moment can be several times too large, and even a large one may not be real."], "caution": "Some of these results are doubtful; see the notes after them.", "values": {"volume_Å3_per_atom": 14.25, "density_g_per_cm3": 11.3, "formation_energy_eV_per_atom": -0.095, "cohesive_energy_eV_per_atom": 4.9, "band_gap_eV": 0.0, "formation_energy_with_spin_orbit_eV_per_atom": -0.101, "band_gap_with_spin_orbit_eV": 0.0, "magnetic_order": "antiferromagnetic", "net_spin_moment_μB_per_formula_unit": 0.0, "largest_atomic_spin_moment_μB": 2.76}, "structure": {"cell": {"a": 4.972, "c": 7.988}, "sites": [["Ta", "4f", "1/3", "2/3", 0.0683], ["Mn", "2a", 0, 0, 0], ["Mn", "6h", 0.8284, 0.6568, 0.25]], "relaxed_in": "r²SCAN", "starting_structure": "a calculated one from the Materials Project", "before_relaxation": {"space_group": "P6_3/mmc", "cell": {"a": 4.952, "c": 7.869}, "sites": [["Ta", "4f", "1/3", "2/3", 0.0603], ["Mn", "2a", 0, 0, 0], ["Mn", "6h", 0.8301, 0.6602, 0.25]]}}, "notes_on_the_results": {"notes": ["Relaxed TaMn₂: space group P6_3/mmc, 12 atoms in the primitive cell, 14.25 Å³ per atom, 11.30 g/cm³", "Neighbours: Ta has 12 Mn (6 at 2.88, 3 at 2.90 and 3 at 2.92 Å) and 4 Ta (1 at 2.90 and 3 at 3.07 Å). Mn1 has 6 Mn at 2.48 Å and 6 Ta at 2.92 Å [icosahedron]. Mn2 has 6 Mn (2 at 2.41, 2 at 2.48 and 2 at 2.56 Å) and 6 Ta (4 at 2.88 and 2 at 2.90 Å) [icosahedron].", "Formation energy: −0.095 eV per atom, from bcc Ta (space group Im-3m) and antiferromagnetic δ-Mn (space group Im-3m, lower in r²SCAN than its usual form).", "Cohesive energy: 4.90 eV per atom, from free atoms. The elements' own are Ta 7.96, Mn 3.23. The calculated values leave out spin–orbit coupling, which lowers the cohesive energy of this crystal by 0.14 eV per atom, to 4.76. That estimate combines the change in its formation energy with those in the elements' own cohesive energies.", "Magnetism: antiferromagnetic, with no net moment. Spins are opposed in 2/3 of the Mn2–Mn2 pairs at 2.41 Å and in all of the Mn1–Mn2 pairs at 2.48 Å. The moments within atomic spheres, whose radii are about 0.4 of each atom's shortest bond and so grow with it, are Mn1 ±2.65, Mn2 ±2.76 μB.", "This is the lowest state found from 41 collinear starts. On one structure close to the final one, rougher runs with fewer k-points give the states these energies in meV per Mn, by the share of pairs that are opposed: this order (2/3 of Mn2–Mn2 at 2.41 Å and all of Mn1–Mn2 at 2.48 Å), −126; 2/3 of Mn2–Mn2 at 2.41 Å and none of Mn1–Mn2 at 2.48 Å (1.0 to 2.5 μB on Mn), −63; none of Mn2–Mn2 at 2.41 Å and all of Mn1–Mn2 at 2.48 Å, −63; parallel on Mn2 with Ta opposed (0.5 to 2.3 μB on Mn), 0. With each relaxed and with the full k-points, this state lies 90 meV per Mn below parallel spins. The list leaves out further states, from −52 up.", "By our own fit to the orders' energies, the couplings compete. So a non-collinear order, which this search leaves out, may be lower.", "This order strains the crystal by up to 1.1% and shifts atoms by up to 0.06 Å, which is averaged out in the structure above.", "Band gap (r²SCAN): none, so it is a metal. The density of states at the Fermi level, averaged over about 0.1 eV, is 0.78 per eV per atom.", "In r²SCAN it is a metal with spin–orbit coupling and without it. The coupling hardly changes the density of states at the Fermi level.", "Spin moments in μB with the coupling (and without it, on the same k-mesh), given without their signs, and started from the ground state's own along c: Mn 2.64 to 2.76 (2.65 to 2.77). Orbital moments aren't counted.", "In r²SCAN the coupling lowers the formation energy by 0.006 eV per atom, to −0.101."], "on_the_method": {"caveats": ["By our own fit to the orders' energies, the couplings compete. So a non-collinear order, which this search leaves out, may be lower."]}}, "run_times": {"this_calculation": ["r²SCAN single point, 6 runs (12 atoms, spin-polarised): from 16 s (75 k-points) to 36 s (240 k-points, light settings) on 4 vCPUs (AMD EPYC), summing to 2.5 min.", "r²SCAN single point (12 atoms, 245 k-points, spin-polarised, light settings): 1.8 min on 16 vCPUs (Intel Xeon).", "r²SCAN relaxation, 7 runs (spin-polarised): from 15 s (12 atoms, 320 k-points, 8 steps) to 1.8 min (12 atoms, 320 k-points, 10 steps) on 16 vCPUs, summing to 5.0 min.", "r²SCAN single point, 21 runs (12 atoms): from 5 s (245 k-points, light settings) to 32 s (245 k-points, spin-polarised, light settings) on 4 vCPUs (AMD EPYC), summing to 6.5 min.", "r²SCAN single point, 22 runs (spin-polarised): from 9 s (12 atoms, 700 k-points) to 54 s (24 atoms, 120 k-points, light settings) on 16 vCPUs, summing to 9.5 min.", "r²SCAN single point with band energies (24 atoms, 240 k-points, bands at 137 k-points, spin-polarised): 99 s on 16 vCPUs (AMD EPYC).", "r²SCAN single point with density of states (24 atoms, 54 k-points, 432-point k-mesh for the density of states, spin-polarised): 27 s on 16 vCPUs (AMD EPYC).", "r²SCAN+SOC single point with density of states (24 atoms, 54 k-points, 432-point k-mesh for the density of states): 17 min on 16 vCPUs (AMD EPYC).", "Together these used 10 vCPU-hours."]}}